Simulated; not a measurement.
{"formula": "Ti3O3N2", "space_group": "Cm", "property": "point defect", "of": {"defect": "Ti vacancy", "site": ["Ti", "2a", 0, 0, 0]}, "method": {"name": "HSE06 supercell at one k-point, with the atoms held where r²SCAN left them after a search in PBEsol, and corrected for its size", "program": "VASP 6.6.1, with our DFT code for the band gap and the permittivities, and pydefect 0.10.1 for the correction"}, "notes": ["VASP then ran HSE06 on six of the defect's structures and on the perfect cell, with the atoms held. Those are the states that were stable in r²SCAN or might become so, and the hybrid hasn't tested any other charge. The valence-band top is the perfect cell's highest level, moved by r²SCAN's step from its k-point to the true top, and the gap of 3.0 eV is HSE06's by our DFT code.", "At a charge of −2 or above, the vacancy's holes can bond the anions around it in many ways. So further starting structures brought those anions together, or moved one towards the empty site. The most promising new structures, if any, were also relaxed in r²SCAN, and count where it finds them clearly lower. A still lower one isn't ruled out.", "Only the nearest neighbours are listed, so longer bonds may be left out.", "In such a compound of Ti, HSE06's gap may be too wide as well as too narrow, and the levels' depths err with it.", "The remaining notes are on the crystal's structure and ground state.", "The gap in r²SCAN is typically 20 to 30% too narrow, by our tests."], "caution": "Some of these results are doubtful; see the notes after them.", "structure": {"cell": {"a": 9.812, "b": 3.777, "c": 9.899, "beta": 90.57}, "sites": [["Ti", "2a", 0, 0, 0], ["Ti", "2a", 0.0079, 0, 0.3932], ["Ti", "2a", 0.0652, 0, 0.6951], ["Ti", "2a", 0.675, 0, 0.1936], ["Ti", "2a", 0.7204, 0, 0.4966], ["Ti", "2a", 0.73, 0, 0.8882], ["O", "2a", 0.1121, 0, 0.1842], ["O", "2a", 0.5503, 0, 0.0184], ["O", "2a", 0.6155, 0, 0.6898], ["O", "2a", 0.8186, 0, 0.3256], ["O", "2a", 0.909, 0, 0.8215], ["O", "2a", 0.9099, 0, 0.559], ["N", "2a", 0.1694, 0, 0.8663], ["N", "2a", 0.1708, 0, 0.5209], ["N", "2a", 0.5591, 0, 0.3649], ["N", "2a", 0.8192, 0, 0.0599]], "relaxed_in": "r²SCAN", "starting_structure": "a calculated one from the Alexandria database"}, "values": {"host_band_gap_eV": 2.98, "stable_charges": null, "transition_levels": [{"charges": "+2/-4", "above_valence_band_eV": null, "below_conduction_band_eV": null}]}, "ground_state": {"method": "r²SCAN", "program": "our DFT code", "energy_above_hull_meV_per_atom": 36, "magnetic_order": "none"}, "notes_on_the_results": {"notes": ["Charges from +2 to −4 were calculated, in a supercell of 80 atoms whose images lie 9.8 Å apart. There, at one mean-value k-point, away from Γ, VASP relaxed 65 defect structures with PBEsol, and then, with r²SCAN, the best at each charge that the defect held. A relaxation stops, often at its first step in the second functional, once it is predicted to gain under 4 meV more in the first or 8 meV in the second, and that gain is counted. One that runs out of steps may have up to 50 meV left. The size correction (after Kumagai and Oba) uses a static permittivity of 26 to 57 by axis. Of three sites it is on the one that is lowest at a charge of −4, by 0.23 and 0.48 eV in PBEsol. Its other charges were started only there, and on another site its levels may differ. Of the six sites that Ti has, only three were calculated.", "As the Fermi level rises through the gap, the defect's charge seems to go from +2 to −4. (+2/−4) isn't settled: at a charge of +1, the search for a trapped electron found only one that has at most a quarter of its orbital on any one atom, and whose depth this method can't give. Whatever that state's energy, the charges +2 and 0 cross 2.35 eV above the valence-band top and 0.63 eV below the conduction-band bottom. The charge of −4 may not be stable at all, since the state at a charge of +1 may lie lower.", "Counting from the valence-band top, the study from r²SCAN's energies, in the same gap, has (+2/−4) unsettled at 1.93 eV.", "At a charge of −4, its 2 nearest N (at first 1.88 to 2.13 Å away) move by 0.1 to 0.3 Å outwards, and its 4 nearest O (at first 1.96 to 2.12 Å away) move about 0.15 Å outwards. At a charge of +2, one N atom nearby moves 2.8 Å, into the empty site, and then has 1 N at 1.12 Å.", "At a charge of +2, HSE06 leaves a force of 2.2 eV/Å, net of any in the perfect cell, on an atom, so that state might gain up to some tenths of an eV by relaxing.", "These further numbers aren't settled. By HSE06's own states, at +2, 0, −1, −2, −3 and −4, (+2/−4) lies 0.86 eV below the conduction-band bottom.", "The remaining notes are on the crystal's structure and ground state.", "Another structure of this formula, one from the Materials Project in space group Cm too but with its atoms arranged differently, lies 26 meV per atom below the crystal."], "on_the_method": {"known_error": "This sort of defect wasn't checked systematically, but donors' levels deeper than 0.1 eV were 0.3 eV from measured ones on average, and anion vacancies' 0.5 eV."}}, "run_times": {"this_property": ["Our DFT code, r²SCAN single point (16 atoms, 48 k-points): 12 s on 4 vCPUs (AMD EPYC).", "Our DFT code, HSE06 single point with band energies (16 atoms, 60 k-points, bands at 4 k-points): 2.1 min on 16 vCPUs (AMD EPYC).", "Our DFT code, r²SCAN single point with band energies (16 atoms, 108 k-points, bands at 4 k-points): 21 s on 4 vCPUs (AMD EPYC).", "Our DFT code, r²SCAN DFPT Γ-point phonons, permittivity and Born charges with their ground state (16 atoms, 80 k-points, further k-points of its own for the field's response): 61 s on 16 vCPUs (AMD EPYC).", "pydefect, finite-size charge corrections, 68 runs: 2 to 5 s each on 4 vCPUs, summing to 2.5 min.", "Its runs, timed or not, include those on the perfect crystal, and the semilocal search for the defect's structures."]}}